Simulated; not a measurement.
{"formula": "Cu2NiTe4", "space_group": "Imma", "property": "orbital make-up of the electronic states", "method": {"name": "r²SCAN, with Löwdin's projections of the states", "program": "our DFT code", "known_error": "In our tests on 61 crystals, our DFT code and VASP agreed within 0.05 eV on a centre and 1 point on a share nine times in ten, but another choice of orbitals often changes a share by 10 to 60% of itself, and typically moves a centre by 0.1 eV, or by 0.3 for an early metal's d and 0.7 for a metal's p."}, "notes": ["Our DFT code projects the states on free atoms' orbitals, made orthogonal by Löwdin's method, and our own script averages over energy, so counts and shares are approximate.", "A shell's centre is the mean energy of the middle 80% of its filled states, over all its element's atoms, and its marks are the means around their 10% and 90% points. Its count includes its share of the bonds, so a formally empty shell has one too.", "Energies are from the Fermi level, and states are counted down to −12 eV, or −17 for Te 5s and Te 5p. A shell may have gaps between its marks, so its centre is a mean and needn't be a level. Weight in a distant band can pull a mark far out, and the centre too.", "Densities of states are of both spins, and are converged to about 5%, except beside narrow peaks and in dips. Those at the Fermi level are averaged over about 0.1 eV, so beside a steep edge they take in its tail.", "The rest of the states lies in shells that aren't named, such as most elements' outer s, or in no orbital, as between the atoms. Most metals' empty p shells aren't projected on, so their neighbours' counts and shares take in part of that weight.", "These states are calculated without spin–orbit coupling, which would split Te 5p."], "caution": "The crystal's structure or ground state is in some doubt; see the notes after the results.", "values": {"filled_shells": {"Cu 3d": {"electrons_per_atom": 9.7, "centre_eV": -3.22, "lower_mark_eV": -4.3, "upper_mark_eV": -2.1}, "Ni 3d": {"electrons_per_atom": 8.8, "centre_eV": -2.52, "lower_mark_eV": -3.9, "upper_mark_eV": -1.4}, "Te 5s": {"electrons_per_atom": 1.9, "centre_eV": -11.7, "lower_mark_eV": -12.8, "upper_mark_eV": -7.7}, "Te 5p": {"electrons_per_atom": 4.4, "centre_eV": -3.36, "lower_mark_eV": -5.7, "upper_mark_eV": -0.7}}, "states_at_the_fermi_level_per_eV_per_atom": 0.64, "mean_states_per_eV_per_atom_in_ranges_from_the_fermi_level": {"−1.5 to 0 eV": 0.52, "−0.3 to 0 eV": 0.62, "0 to 0.3 eV": 0.68, "0 to 1.5 eV": 0.57}, "shares_at_the_fermi_level_percent": {"Te 5p": 66, "Ni 3d": 15, "Cu 3d": 12, "Te 5s": 2, "the rest": 5}, "states_at_the_fermi_level_per_eV_per_atom_of_its_element": {"Cu 3d": 0.27, "Ni 3d": 0.65, "Te 5s": 0.026, "Te 5p": 0.74}}, "structure": {"cell": {"a": 7.623, "b": 7.729, "c": 11.055}, "sites": [["Cu", "4c", 0.25, 0.25, 0.25], ["Cu", "4e", 0, 0.25, 0.6305], ["Ni", "4a", 0, 0, 0], ["Te", "8h", 0, 0.013, 0.234], ["Te", "8i", 0.2294, 0.25, 0.0053]], "relaxed_in": "r²SCAN", "starting_structure": "a calculated one from the Alexandria database"}, "ground_state": {"method": "r²SCAN", "program": "our DFT code", "energy_above_hull_meV_per_atom": 65, "magnetic_order": "ferromagnetic", "kind_of_order_is_decided_in_this_method": false}, "notes_on_the_results": {"notes": ["Within 1.5 eV of the Fermi level the density of states, per eV and atom and averaged over about 0.1 eV, is highest (0.71) at +0.30 eV. It stays above half of that from −0.97 to +1.43 eV. Within 1.5 eV of the Fermi level it is lowest (0.15) at the upper end of that range.", "The remaining notes are on the crystal's structure and ground state.", "The magnetic order is undecided, since the lowest states are too close to rank with confidence. DFT often gives a metal weak moments that the real one lacks, so this one's may not be real."]}, "run_times": {"this_property": ["Our DFT code, r²SCAN single point with density of states, 2 runs (14 atoms, 12×12×12 k-mesh for the density of states, spin-polarised): 5.6 min (7×7×7 k-mesh) and 9.4 min (10×10×10 k-mesh) on 16 vCPUs (Intel Xeon)."]}}